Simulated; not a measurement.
{"formula": "Ag2GeSe2S", "space_group": "Cmc2_1", "property": "surface energy and band edges", "of": {"face": "(1 1 0)", "termination": "SeS, with Ge at 0.11 Å beneath it as cut"}, "method": {"name": "r²SCAN+rVV10 on a slab, with HSE06 for the band edges that are marked so", "program": "dft", "known_error": "In our tests on ten faces, ionisation energies were on average 0.4 eV off in HSE06 and 0.8 in r²SCAN, and up to 1.1 and 1.7 too low (MgO), and seven faces' affinities 0.3 and 0.4 eV off on average, and up to 0.9 and 1.2; the surface energy is untested."}, "notes": ["The cut breaks 4.3 Ag–Se (2.75 Å) and 4.3 Ge–S (2.29 Å) bonds per nm², for the two new faces together.", "The slab is bare and stoichiometric. A learned potential (PET-OMat) chose its cut and starting positions, from which r²SCAN+rVV10 relaxed it, with its middle held. A reconstruction may have been missed.", "The remaining notes are on the crystal's structure and ground state.", "r²SCAN+rVV10 puts Cu's and Ag's filled d levels too high, so such a compound's gap is typically 0.6 to 1.1 eV too narrow, and can close."], "values": {"surface_energy_J_per_m2": 0.4, "ionisation_energy_eV": 5.57, "electron_affinity_eV": 5.1, "ionisation_energy_hse06_eV": 5.93, "electron_affinity_hse06_eV": 4.86, "gap_at_face_eV": 0.47, "tensile_surface_stress_averaged_over_directions_N_per_m": 0.0, "outer_atoms_move_out_from_slab_middle_A": {"Se": 0.11, "S": 0.1}}, "structure": {"cell": {"a": 12.096, "b": 7.22, "c": 6.564}, "sites": [["Ag", "8b", 0.1376, 0.1498, 0], ["Ge", "4a", 0, 0.3439, 0.475], ["Se", "8b", 0.1633, 0.1955, 0.3924], ["S", "4a", 0, 0.3657, 0.8344]], "relaxed_in": "r²SCAN+rVV10", "starting_structure": "a calculated one from the Alexandria database", "slab": {"atoms": 36, "thickness_A": 18.6, "surface_cell": {"a": 6.56, "b": 7.04, "gamma": 90.0}}}, "ground_state": {"method": "r²SCAN+rVV10", "program": "dft", "energy_above_hull_meV_per_atom": 31, "magnetic_order": "none"}, "run_times": {"this_property": ["The learned potential PET-OMat, first guess at the structure, which DFT may not use (12 atoms): 10 s on 4 vCPUs (AMD EPYC).", "The learned potential PET-OMat, screening and relaxations of candidate slabs, 3 runs (at most 128 atoms): from 82 s (1 face) to 4.6 min (12 faces) on 16 vCPUs, summing to 7.7 min.", "r²SCAN+rVV10 relaxation in a fixed cell, 4 runs (16 k-points, cell with vacuum): from 47 s (24 atoms, 5 steps) to 89 s (36 atoms, 6 steps) on 16 vCPUs (AMD EPYC), summing to 4.5 min.", "r²SCAN+rVV10 relaxation in a fixed cell (36 atoms, 8 k-points, cell with vacuum, 8 steps): 2.4 min on 4 vCPUs (Intel Xeon 6975P-C).", "r²SCAN+rVV10 single point, 7 runs: from 25 s (24 atoms, 9 k-points, cell with vacuum) to 2.3 min (36 atoms, 15 k-points, cell with vacuum) on 4 vCPUs, summing to 7.2 min.", "r²SCAN+rVV10 single point, 3 runs (20 k-points, cell with vacuum): from 21 s (24 atoms) to 63 s (36 atoms) on 16 vCPUs (AMD EPYC), summing to 2.1 min.", "r²SCAN+rVV10 single point with band energies, 2 runs (36 atoms, 20 k-points, bands at 16 k-points, cell with vacuum): 62 to 66 s each on 16 vCPUs (AMD EPYC).", "r²SCAN+rVV10 single point with band energies (12 atoms, 64 k-points, bands at 1 k-point): 20 s on 4 vCPUs (AMD EPYC).", "HSE06 single point with band energies (12 atoms, 64 k-points, bands at 1 k-point): 80 s on 16 vCPUs (AMD EPYC).", "HSE06 single point, 2 runs (24 atoms, 9 k-points, cell with vacuum): 6.2 to 13 min each on 16 vCPUs (AMD EPYC).", "Together these used 10 vCPU-hours.", "These runs were for 3 cuts of its faces together."]}}